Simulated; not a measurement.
{"formula": "Co4ZnAl5", "space_group": "P4/mmm", "property": "magnetocrystalline anisotropy and orbital moments", "method": {"name": "r²SCAN with spin–orbit coupling, in the projected form, by second variation, summed by tetrahedra", "program": "dft", "known_error": "On 20 ferromagnetic metals in our tests, given their measured structures and orders, it had the measured easy direction for 16 and the anisotropy constant within a factor of two for 10, but another order can reverse its sign. r²SCAN has no unique form for spins that can tilt. On 60 random magnets with small cells, in the DFT code but with smearing, older PAW data and coarser k-meshes, the spin–orbit part in its multicollinear form, which we trust less, differed from the projected form's by a median of 21%, and had the other sign for 6. In the projected form, second variation came within 10% of self-consistent runs for 56 of the 58 of those that had both."}, "notes": ["The anisotropy is for 0 K, and includes the dipolar energy. We haven't tested the orbital moments against measurements.", "The remaining notes are on the crystal's structure and ground state.", "r²SCAN puts the magnetic metals Cr, Fe and Co too low in energy beside many of their compounds, so one that has been made can seem unstable, most of all where that element is among its competing phases.", "r²SCAN can give a metal moments that are too large, or that the real one lacks, and can choose the wrong order."], "structure": {"cell": {"a": 2.883, "c": 14.505}, "sites": [["Co", "2g", 0, 0, 0.2088], ["Co", "2g", 0, 0, 0.4041], ["Zn", "1a", 0, 0, 0], ["Al", "1d", 0.5, 0.5, 0.5], ["Al", "2h", 0.5, 0.5, 0.1199], ["Al", "2h", 0.5, 0.5, 0.3087]], "relaxed_in": "r²SCAN", "starting_structure": "a calculated one from the Alexandria database"}, "values": {"anisotropy_constant_MJ_per_m3": -0.016, "anisotropy_energy_meV_per_magnetic_atom": -0.0031, "easy_plane_at_right_angles_to": "c", "direction_is_clear_of_the_k_point_error": false, "orbital_moments_μB": {"spins along c": {"Co1": 0.024, "Co2": 0.019}, "spins along a": {"Co1": 0.025, "Co2": 0.021}}}, "ground_state": {"method": "r²SCAN", "program": "dft", "energy_above_hull_meV_per_atom": 37, "magnetic_order": "antiferromagnetic"}, "notes_on_the_results": {"notes": ["In the calculated order, spins are opposed in all of the Co2–Co2 pairs at 2.78 Å and in all of the Co1–Co2 pairs at 2.83 Å. An element's sites are numbered as they come in the structure. The real crystal's pattern can be another.", "Spin–orbit coupling is added to the collinear state by second variation. In r²SCAN the spin moments within atomic spheres are Co1 ±0.86, Co2 ±0.60 μB.", "The spins come out lying in the plane at right angles to c. Along c they cost 0.0031 meV per magnetic atom more, so K = −0.0164 MJ/m³, to within about 0.0161 from the k-points and how they are summed. K is too near its error, so which direction is easier isn't settled.", "In meV per magnetic atom, the energy along a less that along c is made of +0.0028 from spin–orbit coupling in second variation with smearing, −0.0003 from removing the smearing and −0.0056 from the dipolar fields between the atoms (without a sample's shape). Half the change in each element's spin–orbit energy is Co +0.0036, Zn −0.0014, Al +0.0007. That splits what two elements cause together equally between them, and would add up to the first part if second order were exact.", "Orbital moments are means over a site's atoms, projected on orthogonalised (Löwdin) atomic orbitals, in second variation, and positive where parallel to the atom's spin.", "The dipolar part is summed over the spin density of the run without spin–orbit coupling. It leaves out each atom's field on itself, taking an atom to be all the points that lie nearest to it. With touching spheres as the atoms, it would be −0.0051 meV per magnetic atom, in place of −0.0056.", "In its projected form, r²SCAN sees the spin density only along the direction that is being tested, so a tilt of the spins away from that direction has no exchange field.", "The finest k-mesh has 13,689 points. The directions' energies are summed on it by tetrahedra, which have no smearing but converge more slowly with the k-mesh. The density, the spin and orbital moments and the elements' shares have a Gaussian smearing of 0.1 eV. The PAW data and the cutoff, of 561 eV, are the defaults of the DFT code."]}, "run_times": {"this_property": ["r²SCAN single point (10 atoms, 507 k-points, spin-polarised): 29 s on 4 vCPUs (Intel Xeon).", "NumPy and SciPy, dipolar sum over the spin density: 6 s on 4 vCPUs (Intel Xeon).", "r²SCAN single point with force-theorem magnetic anisotropy, continued from the converged state, 2 runs (10 atoms, 507 k-points, spin-polarised): 3.9 min (4,056-point k-mesh for the non-self-consistent bands) and 7.5 min (13,689-point k-mesh for the non-self-consistent bands) on 4 vCPUs (Intel Xeon).", "Together these used 48 vCPU-minutes."]}}